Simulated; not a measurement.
{"formula": "Au5In6", "space_group": "C2/m", "property": "optical response and colour of a metal", "method": {"name": "r²SCAN", "program": "dft", "known_error": "In our tests on 21 metals, its reflectance near 633 nm missed the measured one by 4 percentage points in the median, but by 19 to 28 in copper, TiN and AuAl₂, and in an earlier test by 38 in VN."}, "notes": ["The spectrum is that of independent particles, without local fields or spin–orbit coupling. The free electrons' damping isn't calculated, but taken as 0.1 eV. The transitions between bands are smeared by 0.1 eV, and their lifetimes, which would smooth peaks and dips, are left out.", "A reflectance is a flat surface's at normal incidence, and the colour is that of its mirror reflection in daylight. They and ε are means over polarisations. The film is free-standing and has that mean ε, and the sunlight is AM1.5G. The sphere is far smaller than the wavelength, and a value for a range is a mean over photon energy.", "r²SCAN puts the filled d bands of Au too high, so any transitions from them begin too low, in a true metal by some tenths of an eV.", "The lowest plasmon is taken as the first energy at which ε₁ rises through zero with an ε₂ under 2, or under 5 if that zero is sharp. The strongest peak of energy loss can lie far higher. Over 8 eV ε₁ often grazes zero, so the plasmon can be many eV wide, and another zero could have counted. Its energy hasn't been tested against measurement."], "values": {"unscreened_plasma_energy_of_free_electrons_eV": 5.73, "least_unscreened_plasma_energy_over_polarisations_eV": 5.18, "polarisation_of_plasmon_and_onset": "in the direction in which the crystal conducts best", "lowest_plasmon_eV": 9.9, "interband_onset_eV": null, "reflectance_percent": {"450 nm": 79, "550 nm": 78, "633 nm": 79, "650 nm": 79}, "permittivity_at_633_nm": {"ε1": -23, "ε2": 18}, "interband_ε2": {"0.5 eV": 162, "0.75 eV": 101, "1 eV": 53, "1.25 eV": 38, "1.5 eV": 27, "2 eV": 17, "3 eV": 6.1, "5 eV": 2.9}, "plasmonic_quality_−ε1/ε2_at_633_nm": 1.3, "colour_CIELAB": {"L*": 91, "a*": -1, "b*": 0, "C*": 1}, "sunlight_absorbed_by_an_opaque_piece_percent": 18, "daylight_through_a_10_nm_film_percent": 20, "width_of_hyperbolic_range_eV": 0.0, "absorption_of_a_small_sphere_in_water_um2_per_um3": {"400 to 700 nm": 10, "700 to 1350 nm": 2.0}, "mean_interband_ε2_from_800_to_2500_nm": 69}, "structure": {"cell": {"a": 6.617, "b": 11.717, "c": 7.259, "beta": 106.44}, "sites": [["Au", "2a", 0, 0, 0], ["Au", "4g", 0, 0.3731, 0], ["Au", "4h", 0, 0.184, 0.5], ["In", "4i", 0.2118, 0, 0.7092], ["In", "8j", 0.2175, 0.1847, 0.2164]], "relaxed_in": "r²SCAN", "starting_structure": "a calculated one from the Alexandria database"}, "ground_state": {"method": "r²SCAN", "program": "dft", "energy_above_hull_meV_per_atom": 97, "magnetic_order": "none"}, "notes_on_the_results": {"notes": ["The free electrons' plasma energy is 5.73 eV (6.1 at 44° from c, 5.8 along b and 5.2 at 28° from a). The plasmon is given for light polarised in the direction in which the crystal conducts best. With the transitions between bands, the lowest plasmon lies at 9.90 eV, where that polarisation's ε₁ rises through zero and ε₂, with the free electrons' part, is 1.2.", "For light polarised in the direction in which the crystal conducts best, the ε₂ of the transitions between bands is already over 1 at 0.3 eV, the lowest energy that is looked at, so no onset is given. A clear window, in which it stays under 1 just above the plasmon, is looked for only where the plasmon lies under 5 eV.", "At 633 nm, depending on the polarisation, the reflectance runs from 77 to 82%, a contrast of 5 points.", "Between 0.5 and 5 eV, a small sphere of it in water absorbs with its most prominent peak at 4.32 eV, where its cross-section for each volume is 185 μm² per μm³ and ε is −3.3 + 2.1i for the polarisation that absorbs most. The sphere's plasmon needs ε₁ near −3.5 and a small ε₂."]}, "run_times": {"this_property": ["r²SCAN single point with independent-particle optics (11 atoms, 240 k-points, 163 bands, k·p interpolation between the k-points): 59 s on 16 vCPUs (Intel Xeon)."]}}